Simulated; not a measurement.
{"formula": "IrSi64", "space_group": "P-43m", "property": "relaxed structure and formation energy", "method": {"name": "r²SCAN", "program": "dft", "known_error": "On alloys and other crystals with few anions or none in our tests, it missed measured formation enthalpies by 0.05 eV per atom and volumes by 1.5% on average. Its competing phases and elements may have used any of our builds. Put on one zero, their energies agreed within 0.13 meV per atom in nine of ten, but about one magnetic run in fifty ended in another state."}, "notes": ["A learned potential took the relaxation's first steps, and DFT finished it. No distortion of lower symmetry was looked for, except any that an order of spins or orbitals brings, so the crystal may be unstable against one.", "The values with spin–orbit coupling rest on a further run, with no atom moved and the spins started along c. All the others leave it out.", "The hull is built from a list of measured and predicted phases of these elements, in the same method. Most of those were relaxed by a learned potential and then loosely by DFT, which in a few left the potential's cell as it was.", "In our tests the cohesive energies of 22 transition metals missed by 0.4 eV per atom on average, and a compound carries its elements' errors in proportion.", "A label such as Si1 counts that element's sites, in the structure's order.", "The formation energy is relative to fcc Ir and diamond Si.", "Our list of phases has no other structure of this formula, so none was compared."], "caution": "Some of these results are doubtful; see the notes after them.", "structure": {"cell": {"a": 10.896}, "sites": [["Ir", "1a", 0, 0, 0], ["Si", "4e", 0.1304, 0.1304, 0.1304], ["Si", "4e", 0.2533, 0.2533, 0.2533], ["Si", "4e", 0.6249, 0.6249, 0.6249], ["Si", "4e", 0.7497, 0.7497, 0.7497], ["Si", "6f", 0.249, 0, 0], ["Si", "6g", 0.2502, 0.5, 0.5], ["Si", "12h", 0.2494, 0.5, 0], ["Si", "12i", 0.1251, 0.1251, 0.6261], ["Si", "12i", 0.3758, 0.3758, 0.1245]], "relaxed_in": "r²SCAN", "before_relaxation": {"source": "a calculated one from the Open Quantum Materials Database", "space_group": "P-43m", "cell": {"a": 10.941}, "sites": [["Ir", "1a", 0, 0, 0], ["Si", "4e", 0.1309, 0.1309, 0.1309], ["Si", "4e", 0.2537, 0.2537, 0.2537], ["Si", "4e", 0.6249, 0.6249, 0.6249], ["Si", "4e", 0.7496, 0.7496, 0.7496], ["Si", "6f", 0.2488, 0, 0], ["Si", "6g", 0.2502, 0.5, 0.5], ["Si", "12h", 0.2493, 0.5, 0], ["Si", "12i", 0.125, 0.125, 0.6262], ["Si", "12i", 0.3759, 0.3759, 0.1244]]}}, "values": {"formation_energy_eV_per_atom": 0.031, "energy_above_hull_meV_per_atom": 59, "cohesive_energy_eV_per_atom": 4.67, "band_gap_eV": 0.0, "states_at_fermi_level_per_eV_per_atom": 0.12, "unenhanced_sommerfeld_coefficient_mJ_per_K2_per_mol_of_atoms": 0.28, "density_g_per_cm3": 2.55, "volume_Å3_per_atom": 19.9, "magnetic_order": "ferromagnetic", "kind_of_order_is_decided_in_this_method": false, "net_moment_μB_per_formula_unit": 0.9, "formation_energy_with_spin_orbit_eV_per_atom": 0.032, "band_gap_with_spin_orbit_eV": 0.0, "states_at_fermi_level_with_spin_orbit_per_eV_per_atom": 0.13, "dimensions_of_bonding": 3, "is_polar": false, "nearest_neighbours_Å": {"Si–Si": 2.32, "Ir–Si": 2.46}, "neighbours": {"Ir": "10 Si (4 at 2.46 and 6 at 2.71 Å)", "Si1 and Si5": "4 Si at 2.32 to 2.39 Å and 1 Ir at 2.46 to 2.71 Å", "Si2, Si3, Si4, Si6, Si7, Si8 and Si9": "4 Si at 2.32 to 2.36 Å [tetrahedron]"}, "lowest_mixture_of_other_formulas": [{"formula": "Si", "share_of_atoms": 0.959}, {"formula": "Ir3Si5", "space_group": "P2_1/c", "share_of_atoms": 0.041, "formation_energy_eV_per_atom": -0.666, "structure_is_from": "the Materials Project"}], "energy_above_that_mixture_meV_per_atom": 59}, "notes_on_the_results": {"notes": ["The states at the Fermi level are averaged over about 0.1 eV. Its bands overlap so little that this average may be what gives it most of them, so they and the Sommerfeld coefficient are only rough.", "Another state ties with parallel spins, which are shown by convention.", "The magnetic order is undecided, since the lowest states are too close to rank with confidence. DFT often gives a metal weak moments that the real one lacks, so this one's may not be real.", "It has no gap, as the valence and conduction bands overlap, by at least 0.04 eV.", "With spin–orbit coupling it has no gap, as the valence and conduction bands, of both spins together, overlap by at least 0.03 eV. Without it there is none, as they overlap by at least 0.04 eV. The two overlaps come from different k-points, so a change in them needn't all be the coupling's."]}, "run_times": {"relaxation_and_ground_state": ["The learned potential PET-MAD, first guess at the structure, which DFT may not use (65 atoms): 19 s on 4 vCPUs (AMD EPYC).", "r²SCAN single point, 9 runs: from 16 s (65 atoms, 54 k-points, light settings) to 2.1 min (130 atoms, 128 k-points, spin-polarised) on 16 vCPUs (AMD EPYC), summing to 8.8 min.", "r²SCAN relaxation (65 atoms, 32 k-points, spin-polarised, 4 steps): 36 s on 16 vCPUs (AMD EPYC).", "r²SCAN single point with band energies, 2 runs (65 atoms, 256 k-points, spin-polarised): 1.9 min (bands at 15 k-points) and 2.1 min (bands at 19 k-points) on 16 vCPUs (AMD EPYC).", "r²SCAN single point with density of states (65 atoms, 3×3×3 k-mesh, 6×6×6 k-mesh for the density of states, spin-polarised): 57 s on 16 vCPUs (AMD EPYC).", "r²SCAN+SOC single point with density of states (65 atoms, 3×3×3 k-mesh, 6×6×6 k-mesh for the density of states): 4.4 min on 16 vCPUs (AMD EPYC).", "r²SCAN+SOC single point with band energies (65 atoms, 3×3×3 k-mesh, bands at 9 k-points): 1.8 min on 16 vCPUs (AMD EPYC).", "Together these used 5.5 vCPU-hours."]}}